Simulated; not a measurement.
{"formula": "Fe3NiSb12", "space_group": "R-3", "property": "electric field gradients and quadrupole couplings", "method": {"name": "r²SCAN", "program": "our DFT code", "known_error": "In our tests on 74 crystals, none a known magnet or with a U, 83 quadrupole couplings lay typically 10% from the measured ones, but small ones can be far off, and in four salts with nearly degenerate d orbitals Fe's Mössbauer splittings were mostly 1.6 to 3 times too large."}, "notes": ["The gradients are for atoms at rest. Vzz is the tensor's principal value of largest size. A coupling is the size of eQVzz/h, for the isotope's tabulated quadrupole moment Q (Stone, IAEA, INDC(NDS)-0833, 2021). A site's number counts its element's sites in the structure's order.", "Spin–orbit coupling is left out, which can move the gradients at and beside Sb. In our tests it moved some heavy elements' by next to nothing, and Bi's in Bi₂Se₃ by over half.", "The gradient at Ni is less sure than the known error says. In our repeats of gradients over 0.3 × 10²¹ V/m² that passed our other checks, our DFT code's and VASP's sizes differed by over a quarter at 17 of 48 sites of Ni and 12 of 44 of Ir, against 4% of all others.", "The remaining notes are on the crystal's structure and ground state.", "r²SCAN puts the magnetic metals Cr, Fe and Co too low in energy beside many of their compounds, so one that has been made can seem unstable, most of all where that element is among its competing phases.", "r²SCAN can give a metal moments that are too large, or that the real one lacks, and can choose the wrong order."], "caution": "Some of these results are doubtful; see the notes after them.", "values": {"sites": {"Fe": {"Vzz_1e21_V_per_m2": 6.44, "asymmetry": 0.3}, "Ni": {"Vzz_1e21_V_per_m2": -1.27, "asymmetry": 0.32, "isotope": "61Ni", "quadrupole_coupling_size_MHz": 4.99, "highest_NQR_line_MHz": 2.54}, "Sb1": {"Vzz_1e21_V_per_m2": -19.9, "asymmetry": 0.49, "Vzz_axis": "towards a neighbouring Fe", "isotope": "121Sb", "quadrupole_coupling_size_MHz": 262, "highest_NQR_line_MHz": 75.3}, "Sb2": {"Vzz_1e21_V_per_m2": -24.1, "asymmetry": 0.57, "isotope": "121Sb", "quadrupole_coupling_size_MHz": 316, "highest_NQR_line_MHz": 89.9}}}, "structure": {"cell": {"a": 12.901, "c": 7.958}, "sites": [["Fe", "9d", 0.5, 0, 0.5], ["Ni", "3b", 0, 0, 0.5], ["Sb", "18f", 0.0073, 0.1727, 0.3282], ["Sb", "18f", 0.0563, 0.6076, 0.784]], "relaxed_in": "r²SCAN", "starting_structure": "a guess, made by putting other elements into another crystal's structure, and relaxing or resizing it with learned potentials"}, "ground_state": {"method": "r²SCAN", "program": "our DFT code", "energy_above_hull_meV_per_atom": 25, "magnetic_order": "ferrimagnetic"}, "notes_on_the_results": {"notes": ["By Löwdin's projections, Sb1's p orbital along the axis of Vzz holds 1.20 electrons, and the two across it 1.04 each on average; Sb2's p orbital along the axis of Vzz holds 1.24 electrons, and the two across it 1.04 each on average. These counts move charge from anions to cations, so they compare only between sites with like neighbours, and to about 0.03 electron. In our tests such counts followed large changes of a gradient, but not always those of about 10%.", "At Fe and Ni, a coarser mesh of k-points may change the gradient by up to a quarter, or by 0.04 × 10²¹ V/m² where it is small.", "The gradients are those of the magnetic state, whose order, uneven filling of the orbitals or slight distortion can give a site a gradient or an asymmetry that the structure's symmetry forbids. Where it makes a site's atoms differ, the largest is given. Vzz runs from −19.9 to −13.4 at Sb1, from −24.1 to −17.5 at Sb2 and from +0.80 to +6.44 at Fe. An NQR line leaves out the hyperfine field of that order, which would split it.", "The remaining notes are on the crystal's structure and ground state.", "Its opposed Fe moments are equal, as in an antiferromagnet, and it counts as ferrimagnetic only because the cell that was calculated lacks the symmetry that relates their sites in the structure that is given.", "In its magnetic order, a distortion strains the crystal by up to 0.5% and shifts atoms by up to 0.05 Å, which is averaged out in the structure that is given."]}, "run_times": {"this_property": ["Our DFT code, r²SCAN single point with electric field gradients, 2 runs (16 atoms, spin-polarised): 4.3 min (294 k-points) and 6.8 min (8×8×8 k-mesh) on 16 vCPUs (AMD EPYC).", "Our DFT code, r²SCAN single point (16 atoms, 256 k-points, spin-polarised): 3.6 min on 16 vCPUs (AMD EPYC).", "Together these used 3.9 vCPU-hours."]}}